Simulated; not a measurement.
{"formula": "BaSnS3", "space_group": "Cmcm", "property": "band gap", "method": {"name": "HSE06, without phonons or spin–orbit coupling, but for the values that name the coupling", "program": "dft", "known_error": "In our tests on 27 semiconductors to which it gave under 1 eV, HSE06 missed the measured gap by 0.2 eV on average."}, "notes": ["The change that spin–orbit coupling makes to the gap is from HSE06 made self-consistent with it."], "caution": "The crystal's structure or ground state is in some doubt; see the notes after the results.", "structure": {"cell": {"a": 3.867, "b": 12.964, "c": 9.737}, "sites": [["Ba", "4c", 0, 0.2484, 0.25], ["Sn", "4a", 0, 0, 0], ["S", "4c", 0, 0.9379, 0.25], ["S", "8f", 0, 0.368, 0.539]], "relaxed_in": "r²SCAN+rVV10", "starting_structure": "a calculated one from the Alexandria database"}, "values": {"band_gap_eV": 0.85, "gap_type": "direct", "valence_top_at": "Γ", "conduction_bottom_at": "Γ", "least_direct_gap_eV": 0.85, "band_gap_with_spin_orbit_eV": 0.84, "least_direct_gap_with_spin_orbit_eV": 0.84}, "ground_state": {"method": "r²SCAN+rVV10", "program": "dft", "energy_above_hull_meV_per_atom": 80, "band_gap_eV": 0.36, "band_gap_with_spin_orbit_eV": 0.35, "magnetic_order": "none"}, "notes_on_the_results": {"notes": ["The remaining notes are on the crystal's structure and ground state.", "The crystal lies 80 meV per atom above another structure of this formula, one from the Materials Project in space group Pnma."]}, "run_times": {"this_property": ["HSE06 single point with band energies (10 atoms, 81 k-points, bands at 3 k-points): 24 s on 16 vCPUs (Intel Xeon).", "HSE06 single point (10 atoms, 20 k-points): 9 s on 16 vCPUs (Intel Xeon).", "HSE06+SOC single point (10 atoms, 20 k-points): 22 s on 16 vCPUs (AMD EPYC).", "Together these used 15 vCPU-minutes."]}}